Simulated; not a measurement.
{"formula": "HfOsGe", "space_group": "P-62m", "property": "orbital make-up of the electronic states", "method": {"name": "r²SCAN, with Löwdin's projections of the states", "program": "our DFT code", "known_error": "In our tests on 61 crystals, our DFT code and VASP agreed within 0.05 eV on a centre and 1 point on a share nine times in ten, but another choice of orbitals often changes a share by 10 to 60% of itself, and typically moves a centre by 0.1 eV, or by 0.3 for an early metal's d and 0.7 for a metal's p."}, "notes": ["Our DFT code projects the states on free atoms' orbitals, made orthogonal by Löwdin's method, and our own script averages over energy, so counts and shares are approximate.", "A shell's centre is the mean energy of the middle 80% of its filled states, over all its element's atoms, and its marks are the means around their 10% and 90% points. Its count includes its share of the bonds, so a formally empty shell has one too.", "Energies are from the Fermi level, and states are counted down to −12 eV, or −17 for Hf 5d, Ge 4s and Ge 4p. A shell may have gaps between its marks, so its centre is a mean and needn't be a level. Weight in a distant band can pull a mark far out, and the centre too.", "Densities of states are of both spins, and are converged to about 5%, except beside narrow peaks and in dips. Those at the Fermi level are averaged over about 0.1 eV, so beside a steep edge they take in its tail.", "The rest of the states lies in shells that aren't named, such as most elements' outer s, or in no orbital, as between the atoms. Most metals' empty p shells aren't projected on, so their neighbours' counts and shares take in part of that weight.", "These states are calculated without spin–orbit coupling, which would split Hf 5d and Os 5d.", "The remaining notes are on the crystal's structure and ground state.", "A real form can lie above another if it is made at high pressure or temperature. DFT can also misrank two forms, as r²SCAN puts rutile above anatase, and hcp Co above bcc."], "structure": {"cell": {"a": 6.689, "c": 3.784}, "sites": [["Hf", "3f", 0.4163, 0, 0], ["Os", "3g", 0.7535, 0, 0.5], ["Ge", "1a", 0, 0, 0], ["Ge", "2d", "1/3", "2/3", 0.5]], "relaxed_in": "r²SCAN", "starting_structure": "a calculated one from the Materials Project"}, "values": {"filled_shells": {"Hf 5d": {"electrons_per_atom": 3.0, "centre_eV": -3.15, "lower_mark_eV": -7.7, "upper_mark_eV": -0.9}, "Os 5d": {"electrons_per_atom": 7.1, "centre_eV": -2.91, "lower_mark_eV": -5.6, "upper_mark_eV": -1.0}, "Ge 4s": {"electrons_per_atom": 1.2, "centre_eV": -10.23, "lower_mark_eV": -11.5, "upper_mark_eV": -6.0}, "Ge 4p": {"electrons_per_atom": 3.0, "centre_eV": -4.35, "lower_mark_eV": -6.7, "upper_mark_eV": -1.7}}, "states_at_the_fermi_level_per_eV_per_atom": 0.39, "mean_states_per_eV_per_atom_in_ranges_from_the_fermi_level": {"−1.5 to 0 eV": 0.54, "−0.3 to 0 eV": 0.31, "0 to 0.3 eV": 0.42, "0 to 1.5 eV": 0.49}, "shares_at_the_fermi_level_percent": {"Os 5d": 42, "Hf 5d": 36, "Ge 4p": 13, "Ge 4s": 1, "the rest": 7}, "states_at_the_fermi_level_per_eV_per_atom_of_its_element": {"Hf 5d": 0.42, "Os 5d": 0.49, "Ge 4s": 0.016, "Ge 4p": 0.16}}, "ground_state": {"method": "r²SCAN", "program": "our DFT code", "energy_above_hull_meV_per_atom": 26, "magnetic_order": "none"}, "notes_on_the_results": {"notes": ["Within 1.5 eV of the Fermi level the density of states, per eV and atom and averaged over about 0.1 eV, is highest (1.00) at +1.30 eV. It stays above half of that from +1.18 to +1.48 eV. Within 1.5 eV of the Fermi level it is lowest (0.26) at +1.10 eV.", "The remaining notes are on the crystal's structure and ground state.", "The crystal lies 26 meV per atom above another structure of this formula, one built by analogy with a form of HfOsSi, in space group Ima2."]}, "run_times": {"this_property": ["Our DFT code, r²SCAN single point with density of states (9 atoms, 324 k-points, 2,448-point k-mesh for the density of states): 29 s on 16 vCPUs (AMD EPYC)."]}}